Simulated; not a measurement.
{"formula": "Na2Mg3SnAs4", "space_group": "Cm", "property": "Bader charges", "method": {"name": "r²SCAN+rVV10, with Bader's analysis of the density", "program": "our DFT code", "known_error": "In our tests on over 100 crystals, our DFT code's and VASP's mean charges of an element differed by 0.01 e in the median, and by about 0.3 e at most, in perchlorates, where our DFT code's match a calculation with all the electrons."}, "notes": ["Sites are numbered by element in the order of the structure's list, and are given only where an element's atoms differ by 0.05 e or more.", "A Bader charge is not an oxidation state: in a salt it's usually smaller, and in an alloy it also counts how the atoms share the space.", "Our own script averages the atoms' charges, and gives any maximum of the density on a bond between two like atoms of a non-metal or metalloid to those atoms.", "The values leave out spin–orbit coupling.", "The remaining notes are on the crystal's structure and ground state.", "The ground state's two gaps alone don't show whether spin–orbit coupling has inverted the bands."], "caution": "The crystal's structure or ground state is in some doubt; see the notes after the results.", "values": {"mean_charges_e": {"Na": 0.85, "Mg": 1.59, "Sn": 0.7, "As": -1.79}, "charges_of_unlike_sites_e": {"As1": -2.35, "As2": -1.33, "As3": -1.77, "As4": -1.71}, "mean_basin_volumes_Å3": {"Na": 10.0, "Mg": 6.9, "Sn": 24.8, "As": 43.5}}, "structure": {"cell": {"a": 16.443, "b": 4.339, "c": 7.544, "beta": 117.13}, "sites": [["Na", "2a", 0, 0, 0], ["Na", "2a", 0.4915, 0, 0.4863], ["Mg", "2a", 0.1606, 0, 0.8122], ["Mg", "2a", 0.2936, 0, 0.6114], ["Mg", "2a", 0.6608, 0, 0.3359], ["Sn", "2a", 0.8018, 0, 0.1446], ["As", "2a", 0.1118, 0, 0.44], ["As", "2a", 0.3585, 0, 0.0164], ["As", "2a", 0.6218, 0, 0.9543], ["As", "2a", 0.8609, 0, 0.5289]], "relaxed_in": "r²SCAN+rVV10", "starting_structure": "a calculated one, made by putting other elements into a structure from the Materials Project or the Crystallography Open Database and relaxing it with the learned potential PET-OMat"}, "ground_state": {"method": "r²SCAN+rVV10", "program": "our DFT code", "energy_above_hull_meV_per_atom": 0, "magnetic_order": "none"}, "notes_on_the_results": {"notes": ["The remaining notes are on the crystal's structure and ground state.", "In r²SCAN+rVV10, a gap as narrow as this crystal's is often half the real one, or less."]}, "run_times": {"this_property": ["Our DFT code, r²SCAN+rVV10 single point with Bader charges (10 atoms, 160 k-points): 63 s on 4 vCPUs (Intel Xeon)."]}}